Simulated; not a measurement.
{"material": "amorphous Nb₂O₅ on monolayer MoS₂", "family": "amorphous insulators on monolayer channels", "design": {"channel": "MoS2", "host": "Nb", "guest": null, "share": 0.3, "nitrogen": 0}, "what": "one periodic stack of amorphous Nb₂O₅ and monolayer MoS₂, with two interfaces", "formula": "Mo12Nb32H8O84S24", "method": "A stack is periodic, with one perfect trigonal prismatic sheet of 12 formula units between the two faces of a film of the insulator. The film was melted and quenched alone by the learned potential PET-MAD, with every mass set to 25 u, and four hydrogens on each face, which extra anions balance (two H₂O in an oxide). Restraints kept it within 21 Å, the anions apart, and each hydrogen on an anion near its face. That potential, with D3's dispersion, laid the sheet on the film and set the stack's height. Then r²SCAN+rVV10 relaxed its atoms for up to about eight steps at Γ, and r²SCAN at one other k-point lined up the sheet and the film's middle by the potentials at their atoms. The insulator's edges are medians over 6 cells of the glass alone, which PET-MAD quenched and r²SCAN relaxed. They are from PBE0 with 1/ε∞ of exact exchange, in one snapshot of PET-MAD's zero-point and 300 K vibrations. The sheet is cut from the 2H crystal, as r²SCAN+rVV10 relaxes that. Its edges are the free sheet's in HSE06, each moved as spin–orbit coupling moves r²SCAN's. The code is our DFT code, but for the crystal, the spin–orbit shifts and the glass's ε∞, which are VASP's.", "check_against_measurements": {"summary": "This method failed its check, against 20 barriers for holes by photoemission on MoS₂ and WS₂ of one or more layers. A change of insulator was 1.31 eV off (root mean square), where 0.5 was allowed and predicting no change gives 1.28. The values were 1.0 eV off, and the worst, one each of TiO₂ and ZnO, 2.5 eV. Three changes of channel on silica were 0.95 eV off, against 0.57. Six conduction edges by internal photoemission were from 0.4 eV too low to 1.4 eV too high. These figures are from before hydrogen was tethered to the anions in the melt. The channel's gap, which the barrier for electrons subtracts, is unchecked, as are the density, the permittivity and the bonds.", "properties": {}}, "caveats": ["The barriers rest on the dipoles of the film's faces, which the potential and the assumed amount of hydrogen set, and the standard errors leave that out. The potential feels no long-range field, and nothing keeps a film unpolarised. So a stack's barriers are for the film's middle, between faces whose own can differ by 2 eV. An insulator that is grown on a sheet may meet it quite differently, and its screening of the sheet's gap isn't included.", "A stack has a gap if r²SCAN gives it over 0.3 eV at its one k-point. The others are averaged in, and the mean is unsound if they are the majority.", "By our own rule, a cell is partly crystallised if its cations' strongest Bragg peak is over half a perfect crystal's. Glassy ones have 0.15 to 0.4 of it, and some lie between.", "The hybrid's gaps of these glasses can miss those of real films by about 2 eV either way. Silica's is 9.9 eV against a measured 8.9 (Afanas'ev and Stesmans, 2000).", "The quick quench leaves defects in some films, such as molecules of water, or silicon with under four anions."], "this_stack": {"electron_barrier_ev": 0.218, "hole_barrier_ev": 2.962, "r2scan_gap_at_one_k_point_ev": 1.535}, "mean_of_all_stacks": {"electron_barrier_ev": 0.379, "hole_barrier_ev": 2.801, "percent_with_a_gap": 100.0}, "partly_crystallised": false, "strongest_bragg_peak_of_the_cations": 0.244, "closest_pair_across_without_hydrogen": {"atoms": "S–O", "angstrom": 2.93}, "hydrogens_on_no_anion": 0, "oxygens_with_two_or_more_hydrogens": 2, "quench_ps": 15.6, "structure_from_learned_potential": {"lattice_angstrom": [[11.0, 0.0, 0.0], [-5.5, 9.526, 0.0], [0.0, 0.0, 24.817]], "sites_fractional": [["Mo", 0.1974, 0.6715, 0.0667], ["S", 0.8634, 0.3373, 0.0046], ["S", 0.8643, 0.3377, 0.1298], ["Mo", 0.3639, 0.005, 0.0675], ["S", 0.0302, 0.672, 0.0044], ["S", 0.0309, 0.6715, 0.1295], ["Mo", 0.1972, 0.1704, 0.0673], ["S", 0.8648, 0.8382, 0.0044], ["S", 0.8644, 0.8381, 0.1301], ["Mo", 0.3654, 0.504, 0.0668], ["S", 0.0307, 0.17, 0.0045], ["S", 0.0305, 0.1706, 0.1299], ["Mo", 0.5315, 0.8391, 0.0667], ["S", 0.1985, 0.5037, 0.0048], ["S", 0.1974, 0.504, 0.1289], ["Mo", 0.5311, 0.3376, 0.0674], ["S", 0.1975, 0.0045, 0.0047], ["S", 0.197, 0.0044, 0.1301], ["Mo", 0.6997, 0.6714, 0.0671], ["S", 0.3644, 0.3367, 0.0045], ["S", 0.3642, 0.3374, 0.1299], ["Mo", 0.8642, 0.0038, 0.0674], ["S", 0.5336, 0.6719, 0.0046], ["S", 0.5335, 0.6735, 0.1286], ["Mo", 0.6972, 0.1709, 0.0674], ["S", 0.364, 0.8397, 0.0045], ["S", 0.364, 0.8378, 0.1297], ["Mo", 0.8637, 0.5043, 0.0671], ["S", 0.5308, 0.1711, 0.0048], ["S", 0.5309, 0.1712, 0.1301], ["Mo", 0.0304, 0.8381, 0.0673], ["S", 0.6972, 0.5039, 0.0044], ["S", 0.6977, 0.5046, 0.1301], ["Mo", 0.0301, 0.3362, 0.0669], ["S", 0.699, 0.0057, 0.0045], ["S", 0.6975, 0.0045, 0.1299], ["O", 0.5267, 0.9101, 0.3869], ["Nb", 0.222, 0.598, 0.8559], ["O", 0.7663, 0.2357, 0.6841], ["O", 0.6199, 0.3288, 0.2885], ["Nb", 0.1137, 0.9377, 0.5985], ["O", 0.291, 0.6818, 0.4316], ["Nb", 0.5467, 0.7998, 0.8603], ["Nb", 0.5798, 0.9112, 0.5415], ["O", 0.0458, 0.4535, 0.4186], ["O", 0.5663, 0.0468, 0.4896], ["O", 0.5749, 0.8108, 0.4811], ["O", 0.3429, 0.073, 0.2965], ["Nb", 0.3055, 0.621, 0.2861], ["Nb", 0.4781, 0.8124, 0.7321], ["O", 0.6698, 0.6446, 0.6689], ["Nb", 0.9368, 0.0024, 0.4649], ["O", 0.8677, 0.8963, 0.7258], ["O", 0.6272, 0.4248, 0.4434], ["O", 0.8217, 0.9609, 0.2733], ["O", 0.7223, 0.6253, 0.772], ["O", 0.8269, 0.939, 0.3976], ["O", 0.1927, 0.822, 0.4813], ["O", 0.369, 0.4663, 0.6266], ["O", 0.7851, 0.2828, 0.4269], ["Nb", 0.2238, 0.0716, 0.3499], ["O", 0.8922, 0.2055, 0.3439], ["O", 0.2175, 0.4541, 0.8285], ["O", 0.6139, 0.8688, 0.681], ["O", 0.7863, 0.4616, 0.8575], ["O", 0.2897, 0.7094, 0.6961], ["O", 0.6581, 0.3024, 0.5354], ["O", 0.8792, 0.9893, 0.839], ["Nb", 0.72, 0.5268, 0.709], ["Nb", 0.1021, 0.335, 0.3846], ["O", 0.176, 0.2985, 0.6979], ["O", 0.914, 0.5896, 0.7129], ["Nb", 0.689, 0.2777, 0.6089], ["O", 0.4712, 0.9799, 0.7347], ["O", 0.397, 0.8265, 0.5667], ["Nb", 0.0312, 0.1186, 0.7156], ["Nb", 0.802, 0.8163, 0.801], ["O", 0.904, 0.6066, 0.4376], ["O", 0.9757, 0.6902, 0.2586], ["O", 0.1342, 0.7735, 0.6078], ["O", 0.4213, 0.5953, 0.7282], ["Nb", 0.2792, 0.4195, 0.5599], ["O", 0.094, 0.2616, 0.5636], ["O", 0.8576, 0.4604, 0.3329], ["O", 0.0346, 0.924, 0.33], ["O", 0.3692, 0.2672, 0.3748], ["O", 0.669, 0.7283, 0.8634], ["O", 0.1692, 0.4614, 0.3232], ["O", 0.3039, 0.9843, 0.3926], ["O", 0.6416, 0.9875, 0.8769], ["O", 0.5276, 0.1685, 0.6483], ["O", 0.3022, 0.9841, 0.8395], ["O", 0.1184, 0.1848, 0.3372], ["O", 0.8191, 0.7849, 0.4747], ["O", 0.9759, 0.815, 0.8197], ["O", 0.0942, 0.4725, 0.7226], ["O", 0.6878, 0.0846, 0.5854], ["Nb", 0.2027, 0.6686, 0.5688], ["O", 0.9098, 0.2578, 0.8768], ["O", 0.442, 0.656, 0.3437], ["O", 0.063, 0.5229, 0.9021], ["O", 0.2711, 0.4084, 0.4207], ["O", 0.1401, 0.0501, 0.6544], ["O", 0.1194, 0.664, 0.8038], ["O", 0.541, 0.5864, 0.4292], ["O", 0.3874, 0.6844, 0.9043], ["O", 0.6637, 0.8256, 0.5851], ["Nb", 0.7512, 0.2645, 0.3484], ["O", 0.1757, 0.6242, 0.2373], ["O", 0.911, 0.8339, 0.6103], ["Nb", 0.0884, 0.6324, 0.4408], ["Nb", 0.4674, 0.7304, 0.4139], ["O", 0.5983, 0.3453, 0.7365], ["O", 0.6371, 0.8512, 0.7839], ["Nb", 0.7435, 0.633, 0.43], ["Nb", 0.8986, 0.1681, 0.5846], ["Nb", 0.2404, 0.0074, 0.4821], ["O", 0.1634, 0.8517, 0.7265], ["O", 0.109, 0.7082, 0.366], ["Nb", 0.4259, 0.3714, 0.4374], ["Nb", 0.9167, 0.0246, 0.3313], ["O", 0.3045, 0.5763, 0.527], ["O", 0.3998, 0.5629, 0.2392], ["O", 0.0641, 0.576, 0.518], ["O", 0.1204, 0.0335, 0.4303], ["O", 0.6931, 0.1728, 0.7914], ["O", 0.2882, 0.0312, 0.5567], ["O", 0.8943, 0.3295, 0.5921], ["Nb", 0.6162, 0.2221, 0.4646], ["Nb", 0.6117, 0.1783, 0.724], ["O", 0.5651, 0.1791, 0.383], ["Nb", 0.8153, 0.1255, 0.8312], ["Nb", 0.9451, 0.6652, 0.3272], ["Nb", 0.4547, 0.9923, 0.3357], ["Nb", 0.1526, 0.9274, 0.7901], ["Nb", 0.1005, 0.6425, 0.7307], ["O", 0.3911, 0.7587, 0.8093], ["O", 0.372, 0.8257, 0.2969], ["Nb", 0.2676, 0.4988, 0.6863], ["O", 0.178, 0.5312, 0.6177], ["O", 0.936, 0.1674, 0.7619], ["O", 0.063, 0.983, 0.5236], ["O", 0.4146, 0.185, 0.4665], ["O", 0.008, 0.1871, 0.4394], ["Nb", 0.7611, 0.8314, 0.648], ["O", 0.3721, 0.3623, 0.5133], ["O", 0.7255, 0.4487, 0.6368], ["O", 0.78, 0.6721, 0.3565], ["O", 0.843, 0.0449, 0.5205], ["O", 0.1422, 0.0823, 0.768], ["O", 0.6294, 0.1029, 0.3011], ["O", 0.9033, 0.0708, 0.6478], ["H", 0.3902, 0.5498, 0.2007], ["H", 0.6191, 0.4139, 0.297], ["H", 0.522, 0.2557, 0.2849], ["H", 0.1081, 0.6578, 0.2371], ["H", 0.7533, 0.5219, 0.8441], ["H", 0.9963, 0.4202, 0.8981], ["H", 0.3992, 0.009, 0.8364], ["H", 0.8773, 0.5239, 0.8729]]}, "structure_after_r2scan": {"lattice_angstrom": [[11.0, 0.0, 0.0], [-5.5, 9.526, 0.0], [0.0, 0.0, 24.817]], "sites_fractional": [["Mo", 0.239, 0.7034, 0.0655], ["S", 0.904, 0.3682, 0.0037], ["S", 0.9054, 0.3701, 0.1295], ["Mo", 0.4055, 0.0368, 0.0662], ["S", 0.0722, 0.7039, 0.0028], ["S", 0.0727, 0.7035, 0.1284], ["Mo", 0.2388, 0.2033, 0.066], ["S", 0.9061, 0.8705, 0.0029], ["S", 0.9058, 0.8693, 0.1292], ["Mo", 0.406, 0.5364, 0.0654], ["S", 0.0714, 0.2025, 0.0032], ["S", 0.0722, 0.2026, 0.1293], ["Mo", 0.5725, 0.8707, 0.0659], ["S", 0.2372, 0.5341, 0.0037], ["S", 0.2387, 0.5364, 0.1279], ["Mo", 0.5725, 0.3699, 0.0658], ["S", 0.2391, 0.0369, 0.0031], ["S", 0.2387, 0.0367, 0.1291], ["Mo", 0.7402, 0.7034, 0.0658], ["S", 0.4056, 0.3695, 0.0027], ["S", 0.4059, 0.37, 0.1287], ["Mo", 0.9054, 0.0361, 0.0664], ["S", 0.5741, 0.7044, 0.003], ["S", 0.5737, 0.7042, 0.1281], ["Mo", 0.7385, 0.2029, 0.0667], ["S", 0.4058, 0.8711, 0.003], ["S", 0.4052, 0.8694, 0.1289], ["Mo", 0.9058, 0.5364, 0.0659], ["S", 0.5726, 0.2028, 0.0032], ["S", 0.5716, 0.2034, 0.1293], ["Mo", 0.0724, 0.8702, 0.066], ["S", 0.7395, 0.5365, 0.0027], ["S", 0.7393, 0.5365, 0.1288], ["Mo", 0.071, 0.3685, 0.0664], ["S", 0.7399, 0.0375, 0.0035], ["S", 0.7385, 0.0359, 0.1295], ["O", 0.5109, 0.8976, 0.3898], ["Nb", 0.2141, 0.5907, 0.8546], ["O", 0.749, 0.2267, 0.6865], ["O", 0.6069, 0.3199, 0.2901], ["Nb", 0.1025, 0.9297, 0.5997], ["O", 0.276, 0.6721, 0.4335], ["Nb", 0.5407, 0.7886, 0.862], ["Nb", 0.5701, 0.9025, 0.542], ["O", 0.0339, 0.4444, 0.4156], ["O", 0.5593, 0.0395, 0.4904], ["O", 0.5635, 0.7998, 0.4822], ["O", 0.328, 0.0587, 0.2995], ["Nb", 0.3, 0.6174, 0.285], ["Nb", 0.4671, 0.8014, 0.7338], ["O", 0.6603, 0.6371, 0.6682], ["Nb", 0.9261, 0.9987, 0.4675], ["O", 0.8574, 0.8868, 0.7248], ["O", 0.6133, 0.4145, 0.4451], ["O", 0.7983, 0.9455, 0.2788], ["O", 0.6934, 0.6171, 0.7698], ["O", 0.8102, 0.9324, 0.4014], ["O", 0.1749, 0.8075, 0.4842], ["O", 0.3584, 0.4578, 0.6269], ["O", 0.7755, 0.2762, 0.4286], ["Nb", 0.2064, 0.0555, 0.3522], ["O", 0.8827, 0.1989, 0.3457], ["O", 0.2054, 0.4487, 0.8236], ["O", 0.6059, 0.8637, 0.6836], ["O", 0.7952, 0.4676, 0.8408], ["O", 0.2783, 0.6978, 0.6967], ["O", 0.644, 0.2919, 0.5372], ["O", 0.8709, 0.9803, 0.8378], ["Nb", 0.7019, 0.5129, 0.7117], ["Nb", 0.094, 0.3287, 0.3815], ["O", 0.1666, 0.2916, 0.6994], ["O", 0.8939, 0.5759, 0.7143], ["Nb", 0.6704, 0.2664, 0.6113], ["O", 0.4531, 0.9654, 0.7365], ["O", 0.3856, 0.8183, 0.5657], ["Nb", 0.0215, 0.1118, 0.716], ["Nb", 0.7937, 0.8059, 0.802], ["O", 0.8901, 0.5962, 0.4382], ["O", 0.9572, 0.6799, 0.2598], ["O", 0.1191, 0.7603, 0.6068], ["O", 0.4115, 0.587, 0.7289], ["Nb", 0.2644, 0.412, 0.5605], ["O", 0.0767, 0.2593, 0.5634], ["O", 0.843, 0.4547, 0.3351], ["O", 0.0162, 0.9075, 0.3324], ["O", 0.3535, 0.2519, 0.3774], ["O", 0.6671, 0.7202, 0.8644], ["O", 0.1647, 0.4477, 0.3205], ["O", 0.2916, 0.9715, 0.3953], ["O", 0.6368, 0.9746, 0.8802], ["O", 0.5089, 0.1542, 0.6509], ["O", 0.2958, 0.9691, 0.833], ["O", 0.1053, 0.1704, 0.3383], ["O", 0.8123, 0.7785, 0.476], ["O", 0.9646, 0.8005, 0.8177], ["O", 0.0758, 0.4594, 0.7175], ["O", 0.6738, 0.0785, 0.5872], ["Nb", 0.1905, 0.6611, 0.5669], ["O", 0.9002, 0.251, 0.8752], ["O", 0.4262, 0.645, 0.3454], ["O", 0.0537, 0.5176, 0.8996], ["O", 0.2623, 0.4041, 0.4191], ["O", 0.1302, 0.0446, 0.6547], ["O", 0.1158, 0.6597, 0.8003], ["O", 0.5291, 0.5767, 0.4308], ["O", 0.3794, 0.6685, 0.903], ["O", 0.6536, 0.8236, 0.5876], ["Nb", 0.7411, 0.2597, 0.3502], ["O", 0.164, 0.6182, 0.2401], ["O", 0.9011, 0.8295, 0.6103], ["Nb", 0.0744, 0.6216, 0.4396], ["Nb", 0.4519, 0.7169, 0.4159], ["O", 0.5802, 0.3319, 0.7397], ["O", 0.6278, 0.8427, 0.7857], ["Nb", 0.7311, 0.6255, 0.4322], ["Nb", 0.8832, 0.1635, 0.5867], ["Nb", 0.2279, 0.9956, 0.4829], ["O", 0.1418, 0.8368, 0.7212], ["O", 0.0967, 0.7004, 0.3659], ["Nb", 0.4123, 0.3605, 0.4385], ["Nb", 0.8996, 0.0133, 0.3348], ["O", 0.2991, 0.5698, 0.5261], ["O", 0.4048, 0.5738, 0.2381], ["O", 0.0535, 0.5591, 0.5168], ["O", 0.1059, 0.0177, 0.4309], ["O", 0.6759, 0.1547, 0.7923], ["O", 0.2766, 0.0207, 0.5576], ["O", 0.8786, 0.3245, 0.5965], ["Nb", 0.6052, 0.2144, 0.4659], ["Nb", 0.5931, 0.1653, 0.7261], ["O", 0.5544, 0.1723, 0.3845], ["Nb", 0.8023, 0.1143, 0.8319], ["Nb", 0.931, 0.6616, 0.3284], ["Nb", 0.4454, 0.9843, 0.3378], ["Nb", 0.1407, 0.911, 0.7866], ["Nb", 0.0844, 0.6288, 0.7283], ["O", 0.385, 0.7549, 0.811], ["O", 0.3672, 0.8192, 0.298], ["Nb", 0.2584, 0.4915, 0.686], ["O", 0.1717, 0.5247, 0.6162], ["O", 0.9228, 0.1567, 0.7619], ["O", 0.0557, 0.9817, 0.525], ["O", 0.4025, 0.1738, 0.4682], ["O", 0.0027, 0.1787, 0.4401], ["Nb", 0.7521, 0.823, 0.6507], ["O", 0.3482, 0.345, 0.5127], ["O", 0.6966, 0.4344, 0.6384], ["O", 0.7645, 0.6648, 0.3589], ["O", 0.8283, 0.0391, 0.522], ["O", 0.1293, 0.0676, 0.7672], ["O", 0.6204, 0.094, 0.304], ["O", 0.8951, 0.0683, 0.6489], ["H", 0.4055, 0.5768, 0.199], ["H", 0.6117, 0.4093, 0.2945], ["H", 0.5082, 0.2502, 0.286], ["H", 0.094, 0.6479, 0.2368], ["H", 0.7304, 0.4991, 0.8498], ["H", 0.9896, 0.4145, 0.8964], ["H", 0.3786, 0.9636, 0.8239], ["H", 0.8698, 0.5125, 0.8669]]}, "definitions": "The barrier for holes is the channel's valence edge less the insulator's, and that for electrons is the insulator's conduction edge less the channel's. By our own rule, the glass's valence edge passes over one filled level for every 20 anions, which in oxides usually puts it 0.2 to 0.7 eV under the highest, and with nitrogen can put it further. Its conduction edge passes over up to as many empty levels that are spread over fewer than ten atoms.", "run_times": ["r²SCAN and HSE06 on the channel in our DFT code, 2 runs (3 to 12 atoms): 8 to 30 s each on 16 vCPUs (AMD EPYC, Intel Xeon).", "melt, quench and vibrations of the glass with PET-MAD, 6 runs (98 atoms): 1,696 to 1,790 s each on 4 vCPUs (Intel Xeon).", "r²SCAN relaxation of the glass in our DFT code, 6 runs (98 atoms): 217 to 749 s each on 16 vCPUs (AMD EPYC, Intel Xeon).", "levels of the glass in our DFT code, once with HSE06 and twice with dielectric-dependent PBE0, 6 runs (98 atoms): 242 to 459 s each on 16 vCPUs (AMD EPYC).", "melt and quench of the film with PET-MAD, 16 runs (124 atoms): 790 to 2,065 s each on 4 vCPUs (AMD EPYC, Intel Xeon).", "relaxation of the sheet on the film with PET-MAD and D3, 16 runs (160 atoms): 297 to 2,039 s each on 4 vCPUs (AMD EPYC, Intel Xeon).", "r²SCAN+rVV10 relaxation of the stack in our DFT code, 16 runs (160 atoms): 59 to 132 s each on 16 vCPUs (AMD EPYC, Intel Xeon)."]}